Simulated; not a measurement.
{"fragment": "CH3", "formula": "CH3", "covered_by": "hfac*, 3 in the cell, or 1.6 a nm²", "abbreviations": {"hfac": "hexafluoroacetylacetonate, C5HO2F6"}, "face": "Ir(211)", "about": "Part of a network of reactions for the thermal atomic layer deposition of Ir on itself. The slab was cut from the crystal at rev-vdW-DF2's lattice (a = 3.859 Å), and is 8.5 Å thick, with its lowest 50% of atoms held. It has (111) terraces three atoms wide, between (100) steps. In rev-vdW-DF2's tests of this slab with Cl, CO and an adatom, a finer k-mesh than the energies' moved an energy of adsorption by up to 0.008 eV (0.4%), a wider cell (where the site was the same) by 0.009 eV (0.5%), and more held layers by 0.02 eV (1.2%), where the percentages are of those energies' mean size.", "method": "Plane-wave PAW DFT in our DFT code. rev-vdW-DF2 made the structures and vibrations, from starts that learned potentials proposed, and r²SCAN+rVV10, optB88-vdW and RPBE are single points on those structures. optB88-vdW is close kin to rev-vdW-DF2, so their agreement shows little. RPBE has no dispersion, so it binds large fragments too weakly, to the slab and to each other. A star marks what is adsorbed. Energies are electronic, with no zero-point energy unless they say so. PET-MAD ran with D3 dispersion. The slab is Ir120, with its lowest 60 atoms held, in a cell of 1.82 nm² by 27.5 Å, with a dipole correction. Its k-mesh is 2×2 shifted for structures and 2×2 shifted for energies, which are extrapolated from a Gaussian smearing of 0.2 eV. Each energy had a search for lower electronic states. rev-vdW-DF2's also tested for a magnet, and the other methods have spin only where it found one. In a bond or a structure the slab's atoms are marked (s) and the layer's (l), and z is from the slab's highest atom under the layer alone. Atoms count as bonded within 1.22 times the sum of their covalent radii plus 0.1 Å, and hollows of different stacking aren't told apart. Wavenumbers are with the slab held still, so by the reduced mass the stretch of a bond to one of its atoms is too low, by up to about half where that atom is much the lighter. The layer is held still too, so the stretch of a heavy atom's bond to one of its light atoms can be several times too low. The layer's copies are spectators, and whatever the equation names is added to them. Every structure has that same count, which stay whole on the slab but are arranged anew, and its energy is taken against the layer alone, as its own search arranged it, which needn't be the lowest way. What is added can squeeze the spectators into the rest of a small cell, which can cost more than on a wide face at this coverage. Only a metal atom that is added, bare or in a complex, may bond to spectators, and not if one of its ligands is their like. Any other bond to one counts as another species, and so as another step. Whether such a layer would form, or last at a process's temperature, isn't tested here.", "the_layer_alone_in_rev-vdW-DF2": {"copies_by_their_bonds": {"C to 1 Ir (×2); O to 1 Ir (×2)": 2, "C to 1 Ir (×2); O to 1 Ir": 1}}, "known_errors": ["Against 9 binding energies of H, O and small molecules on Ru, Rh and Ir, derived from measurements, the mean absolute error was 0.33 eV (29% of the mean size) in rev-vdW-DF2, 0.49 (43%) in r²SCAN+rVV10, 0.33 (29%) in optB88-vdW and 0.29 (25%) in RPBE. In rev-vdW-DF2, all of them were too strong. RPBE's error is mostly that of NH₃ and two alkanes, which it binds too weakly or not at all. In rev-vdW-DF2, 7 differences between them of over 0.2 eV (0.61 on average) were 25% off, and 100% had the right sign. So rev-vdW-DF2 missed our pass mark (0.2 eV and 25%, with differences under 50% off and 85% right in sign). Trends between faces are barely tested. No measured case had a halogen, a precursor or a large ligand, or was on Mo or a compound.", "That check is of clean faces. Among spectators only two values were checked, water's binding among O on Ru and CO's barrier to burning among O on Rh (with 0.44 of a layer, against the measured 0.5), and the mean absolute error was 0.18 eV (20% of the mean size) in rev-vdW-DF2, 0.33 (37%) in r²SCAN+rVV10, 0.18 (21%) in optB88-vdW and 0.27 (30%) in RPBE. These are too few for a pass.", "A lower arrangement may exist. A fragment that is no step's reactant has seldom had such a start.", "Of 161 random states and tops on covered faces, a search twice as long from another seed found one lower by over 0.1 eV for 29 (18%), by 1.12 eV at most, and only a higher one for 25. It found one for 1 of the 2 that had none.", "In 14 random cases with no spin in the narrower cells, VASP's r²SCAN+rVV10 gave the saddles' heights over their two ends within 0.008 eV of this program's on average (1.0% of their mean size), and 0.04 eV at worst."], "search": "The learned potential PET-MAD relaxed 66 starts, and then 48 changes to the lowest. Some were set aside, as it bonded to a spectator (9 starts). Another learned potential relaxed the lowest again. DFT relaxed 4 of the proposed structures.", "reaction": "CH3(g) → CH3*", "its_energy_eV": {"covered": {"rev-vdW-DF2": -2.75, "r²SCAN+rVV10": -2.77, "optB88-vdW": -2.66, "RPBE": -2.16, "range": "0.61 eV, 24% of their mean size (0.11 eV without RPBE)", "signs": "agree"}, "clean": {"rev-vdW-DF2": -2.71, "r²SCAN+rVV10": -2.73, "optB88-vdW": -2.6, "RPBE": -2.18}}, "rise_from_the_clean_face_eV": {"rev-vdW-DF2": -0.04, "r²SCAN+rVV10": -0.03, "optB88-vdW": -0.06, "RPBE": 0.01, "range": "0.07 eV, of values near zero (0.03 eV without RPBE)", "signs": "too near zero to tell"}, "in_rev-vdW-DF2": {"bonded": "C to 2 Ir; H to 1 Ir", "bonded_on_the_clean_face": "C to 2 Ir; H to 1 Ir", "bonds_to_the_slab_Å": {"C1–Ir(s)": [2.1, 2.34], "H3–Ir(s)": [1.89]}, "own_bonds_Å": {"C1–H2": 1.1, "C1–H3": 1.19, "C1–H4": 1.1}, "bader_charge_e": -0.1, "bader_charges_e": {"C1": -0.27, "H2": 0.07, "H3": 0.0, "H4": 0.09}, "work_function_eV": {"the_layer_alone": 5.92, "with_it": 5.8}, "wavenumbers_cm-1": "119 221 272 473 656 725 1191 1287 1437 2131 2958 3043", "to_the_nearest_spectators_Å": ["H4–F(l) 2.36", "H2–F(l) 3.79", "C1–O(l) 4.22"], "structure_Å": "C1 0.00 0.00 1.65; H2 0.98 0.37 1.98; H3 0.11 -1.18 1.75; H4 -0.80 0.17 2.39; Ir(s) -0.64 1.03 -0.07; Ir(s) -0.07 -1.58 -0.08; F(l) -2.99 0.80 2.99; F(l) 3.26 2.82 3.77; O(l) -1.38 3.98 2.00"}, "notes": ["Some of the clean face's values are from a cell of another width."], "run_times": ["a search for a fragment's layers with the learned potential PET-MAD (218 atoms): 7,757 s on 16 vCPUs (AMD EPYC).", "anneals by molecular dynamics, and relaxations with a learned potential, and not DFT (162 atoms): 133 s on one shared H100.", "relaxations with a learned potential, and not DFT, 2 runs (162 to 166 atoms): 2 s each on one shared H100.", "rev-vdW-DF2 relaxation of a slab in our DFT code, 8 runs (162 to 166 atoms): 438 to 3,263 s each on 16 vCPUs (AMD EPYC, Intel Xeon).", "rev-vdW-DF2 single point on a slab in our DFT code, with a search for lower electronic states, 4 runs (162 to 166 atoms): 148 to 1,576 s each on 16 vCPUs (AMD EPYC, Intel Xeon).", "a search for a fragment's poses with the learned potential PET-MAD (124 atoms): 151 s on 16 vCPUs (AMD EPYC).", "a search for a fragment's poses among spectators with the learned potential PET-MAD (166 atoms): 1,500 s on 16 vCPUs (Intel Xeon).", "r²SCAN+rVV10 single point on a slab in our DFT code, with a search for lower electronic states, 2 runs (162 to 166 atoms): 319 to 366 s each on 16 vCPUs (AMD EPYC).", "optB88-vdW single point on a slab in our DFT code, with a search for lower electronic states, 2 runs (162 to 166 atoms): 113 to 255 s each on 16 vCPUs (AMD EPYC, Intel Xeon).", "RPBE single point on a slab in our DFT code, with a search for lower electronic states, 2 runs (162 to 166 atoms): 96 to 130 s each on 16 vCPUs (AMD EPYC).", "rev-vdW-DF2 force constants of an adsorbate by finite differences in our DFT code (166 atoms): 1,161 s on 16 vCPUs (AMD EPYC)."]}